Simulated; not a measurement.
{"formula": "Ba2Mg3F10", "space_group": "C2/m", "property": "phonon spectrum", "method": {"name": "harmonic phonons by finite displacements in r²SCAN", "program": "The DFT code for the forces and phonopy 4.13 for the interpolation, with our own scripts for the force constants and sums", "known_error": "In our tests of r²SCAN on insulators without moments, the highest optical frequency at Γ, without any longitudinal shift, was typically 1.3% from the measured one (91 crystals) and the entropy at 298 K 1.2% (62), with nine in ten within about 6 and 4%, but one soft polar mode was 30% too low."}, "notes": ["The force constants are from frozen waves at 6 distinct wavevectors, on a superlattice that is at least 11 Å across.", "The LO–TO splitting is from Born charges and ε∞ found by perturbation theory with r²SCAN.", "The optical frequencies at Γ are without the shift of the longitudinal modes.", "The sums over the modes are given whether or not the crystal survives to each temperature, and leave out anharmonicity and thermal expansion.", "An instability between the calculated wavevectors could be missed, as could a weak one to a uniform strain.", "The Debye temperature is that of a Debye spectrum with the same mean frequency, and can lie far from the usual one, which rests on the sound waves.", "The dispersion's lines are in the reciprocal axes of the conventional cell, and run from Γ up to the wave that doubles the primitive cell. A point with * is interpolated, which is least sure for the lowest branches, and can make a real mode imaginary. At ζ = 0 the longitudinal modes have their shift for that direction.", "Wavevectors q are in the reciprocal axes of the conventional cell.", "The remaining notes are on the crystal's structure and ground state.", "The gap of a halide in r²SCAN is typically 25 to 35% too narrow, by our tests."], "values": {"has_imaginary_modes": false, "highest_frequency_cm-1": 571, "optical_frequencies_at_gamma_cm-1": [52, 75, 78, 78, 83, 87, 89, 92, 96, 98, 107, 111, 113, 123, 125, 127, 137, 145, 148, 148, 159, 167, 169, 173, 179, 183, 192, 196, 201, 207, 208, 210, 213, 216, 218, 221, 221, 229, 233, 234, 249, 255, 258, 263, 271, 272, 277, 282, 284, 293, 294, 296, 300, 304, 316, 317, 318, 324, 331, 334, 348, 348, 352, 374, 383, 389, 395, 409, 416, 418, 425, 428, 429, 450, 463, 470, 471, 471, 472, 473, 485, 493, 504, 507, 516, 517, 537], "highest_longitudinal_frequency_at_gamma_cm-1": 571, "frequencies_at_zone_boundary_cm-1": {"q = (1, 0, 0)": [32, 52, 52, 54, 59, 78, 79, 86, 89, 90, 96, 99, 101, 106, 113, 118, 118, 135, 137, 140, 140, 155, 156, 160, 162, 166, 173, 176, 177, 185, 198, 198, 200, 210, 210, 215, 215, 218, 218, 225, 227, 243, 245, 246, 256, 260, 263, 268, 268, 275, 278, 287, 290, 294, 297, 307, 317, 318, 321, 324, 332, 332, 349, 352, 354, 361, 373, 373, 388, 403, 406, 415, 415, 422, 424, 433, 458, 462, 468, 473, 475, 479, 488, 491, 496, 505, 505, 515, 542, 568], "q = (1, 0, 1/2)": [41, 59, 60, 62, 74, 76, 77, 78, 78, 88, 98, 98, 105, 106, 108, 115, 125, 133, 134, 138, 143, 150, 162, 163, 165, 166, 172, 174, 178, 179, 195, 199, 204, 206, 207, 208, 216, 217, 224, 228, 229, 232, 240, 246, 246, 251, 263, 265, 277, 279, 283, 289, 290, 292, 293, 310, 314, 321, 327, 329, 333, 347, 347, 348, 350, 354, 379, 381, 389, 406, 407, 411, 414, 415, 424, 437, 456, 462, 472, 474, 474, 475, 482, 484, 488, 511, 513, 522, 539, 563], "q = (0, 0, 1/2)": [51, 58, 59, 65, 71, 74, 75, 76, 84, 90, 96, 97, 100, 108, 111, 113, 117, 130, 131, 133, 141, 146, 154, 160, 163, 164, 172, 175, 190, 197, 198, 198, 200, 203, 207, 212, 214, 219, 224, 228, 232, 240, 243, 256, 259, 260, 260, 264, 270, 273, 278, 292, 292, 296, 301, 310, 310, 319, 320, 322, 330, 332, 333, 352, 358, 361, 375, 386, 388, 399, 409, 410, 415, 425, 429, 432, 455, 461, 463, 472, 474, 476, 484, 490, 502, 507, 510, 520, 531, 565], "q = (1/2, 1/2, 1/2)": [56, 64, 73, 73, 78, 78, 86, 87, 89, 94, 97, 97, 117, 117, 124, 126, 134, 137, 140, 147, 147, 153, 156, 159, 164, 166, 171, 172, 177, 178, 194, 196, 203, 210, 213, 215, 218, 219, 224, 228, 230, 234, 242, 250, 252, 262, 266, 272, 274, 278, 284, 289, 299, 299, 302, 306, 310, 321, 321, 326, 327, 338, 344, 350, 354, 366, 367, 373, 382, 391, 397, 409, 418, 424, 433, 446, 448, 456, 465, 469, 478, 483, 493, 496, 499, 500, 520, 524, 528, 529], "q = (1/2, 1/2, 0)": [67, 69, 73, 75, 75, 79, 82, 84, 85, 87, 97, 104, 110, 118, 119, 126, 130, 141, 145, 146, 148, 153, 158, 159, 165, 172, 176, 179, 184, 185, 190, 199, 200, 204, 209, 216, 220, 223, 228, 230, 235, 236, 244, 248, 249, 256, 258, 262, 276, 278, 281, 286, 286, 290, 298, 301, 308, 314, 330, 331, 340, 341, 349, 351, 358, 360, 368, 371, 394, 395, 399, 413, 421, 423, 432, 445, 451, 460, 466, 466, 475, 480, 483, 490, 498, 504, 504, 508, 534, 558]}, "dispersion_cm-1": {"(ζ, 0, 0)": {"ζ = 0": [0, 0, 0, 52, 75, 78, 78, 83, 87, 89, 92, 98, 104, 107, 111, 119, 125, 127, 130, 137, 145, 148, 148, 159, 169, 173, 179, 183, 186, 192, 196, 201, 208, 210, 211, 213, 216, 218, 221, 227, 229, 234, 234, 250, 258, 258, 263, 271, 272, 277, 282, 293, 294, 296, 300, 304, 316, 317, 318, 324, 325, 331, 334, 348, 349, 352, 374, 383, 389, 395, 409, 416, 418, 425, 429, 433, 463, 469, 470, 471, 472, 473, 481, 485, 497, 507, 513, 516, 537, 571], "ζ = 1/2*": [28, 30, 42, 51, 70, 72, 82, 85, 85, 88, 96, 98, 103, 108, 109, 118, 123, 130, 133, 139, 144, 150, 151, 158, 165, 172, 176, 177, 177, 195, 198, 200, 201, 210, 214, 216, 216, 218, 221, 222, 224, 235, 240, 252, 254, 260, 264, 269, 274, 278, 281, 285, 292, 294, 296, 304, 313, 319, 324, 325, 331, 334, 340, 341, 355, 356, 373, 378, 387, 401, 408, 417, 419, 423, 424, 432, 460, 463, 469, 472, 477, 479, 484, 487, 496, 505, 509, 517, 540, 569], "ζ = 1": [32, 52, 52, 54, 59, 78, 79, 86, 89, 90, 96, 99, 101, 106, 113, 118, 118, 135, 137, 140, 140, 155, 156, 160, 162, 166, 173, 176, 177, 185, 198, 198, 200, 210, 210, 215, 215, 218, 218, 225, 227, 243, 245, 246, 256, 260, 263, 268, 268, 275, 278, 287, 290, 294, 297, 307, 317, 318, 321, 324, 332, 332, 349, 352, 354, 361, 373, 373, 388, 403, 406, 415, 415, 422, 424, 433, 458, 462, 468, 473, 475, 479, 488, 491, 496, 505, 505, 515, 542, 568]}, "(0, ζ, 0)": {"ζ = 0": [0, 0, 0, 53, 75, 77, 78, 83, 87, 92, 93, 96, 107, 108, 113, 119, 123, 125, 127, 137, 145, 148, 159, 167, 169, 171, 179, 183, 192, 194, 197, 201, 207, 208, 213, 213, 216, 218, 221, 221, 233, 233, 234, 249, 255, 258, 263, 271, 272, 277, 282, 284, 293, 294, 296, 300, 304, 316, 318, 318, 324, 331, 337, 348, 348, 365, 374, 383, 389, 395, 409, 416, 418, 428, 429, 448, 450, 463, 470, 471, 472, 473, 477, 493, 504, 507, 516, 517, 537, 566], "ζ = 1/2*": [66, 69, 72, 75, 75, 78, 83, 84, 87, 87, 98, 105, 107, 113, 123, 123, 133, 141, 145, 148, 152, 155, 156, 158, 163, 167, 176, 180, 181, 191, 191, 195, 197, 204, 210, 217, 221, 225, 228, 231, 233, 236, 241, 244, 253, 253, 260, 263, 274, 279, 283, 284, 286, 291, 302, 304, 308, 314, 316, 329, 340, 344, 350, 351, 359, 362, 369, 378, 393, 394, 397, 409, 422, 425, 430, 451, 453, 458, 460, 470, 475, 481, 485, 486, 493, 501, 509, 514, 533, 558], "ζ = 1": [32, 52, 52, 54, 59, 78, 79, 86, 89, 90, 96, 99, 101, 106, 113, 118, 118, 135, 137, 140, 140, 155, 156, 160, 162, 166, 173, 176, 177, 185, 198, 198, 200, 210, 210, 215, 215, 218, 218, 225, 227, 243, 245, 246, 256, 260, 263, 268, 268, 275, 278, 287, 290, 294, 297, 307, 317, 318, 321, 324, 332, 332, 349, 352, 354, 361, 373, 373, 388, 403, 406, 415, 415, 422, 424, 433, 458, 462, 468, 473, 475, 479, 488, 491, 496, 505, 505, 515, 542, 568]}, "(0, 0, ζ)": {"ζ = 0": [0, 0, 0, 52, 75, 78, 79, 83, 87, 89, 95, 98, 101, 107, 111, 118, 125, 127, 131, 137, 145, 148, 157, 159, 169, 170, 173, 183, 184, 192, 196, 201, 208, 209, 210, 213, 216, 218, 221, 223, 229, 234, 237, 249, 256, 258, 263, 271, 272, 282, 283, 293, 294, 296, 297, 300, 314, 317, 318, 324, 327, 334, 337, 348, 352, 356, 374, 383, 389, 396, 409, 416, 424, 425, 429, 442, 451, 463, 470, 471, 471, 472, 473, 485, 499, 507, 516, 516, 537, 567], "ζ = 1/4*": [30, 36, 52, 53, 73, 76, 78, 80, 83, 88, 96, 99, 102, 108, 111, 116, 120, 129, 129, 137, 140, 148, 154, 165, 166, 167, 167, 179, 192, 193, 198, 200, 202, 202, 207, 212, 216, 222, 224, 226, 235, 235, 238, 246, 258, 259, 264, 268, 277, 278, 278, 289, 293, 296, 298, 303, 314, 317, 318, 327, 327, 334, 339, 352, 353, 357, 372, 382, 389, 402, 409, 412, 424, 425, 428, 429, 452, 463, 465, 472, 473, 480, 484, 486, 494, 506, 513, 519, 534, 567], "ζ = 1/2": [51, 58, 59, 65, 71, 74, 75, 76, 84, 90, 96, 97, 100, 108, 111, 113, 117, 130, 131, 133, 141, 146, 154, 160, 163, 164, 172, 175, 190, 197, 198, 198, 200, 203, 207, 212, 214, 219, 224, 228, 232, 240, 243, 256, 259, 260, 260, 264, 270, 273, 278, 292, 292, 296, 301, 310, 310, 319, 320, 322, 330, 332, 333, 352, 358, 361, 375, 386, 388, 399, 409, 410, 415, 425, 429, 432, 455, 461, 463, 472, 474, 476, 484, 490, 502, 507, 510, 520, 531, 565]}}, "density_of_states": {"bin_width_cm-1": 40, "percent_of_modes": [0, 7, 10, 9, 10, 11, 9, 9, 8, 6, 5, 7, 7, 2, 0]}, "mean_frequency_cm-1": 270, "mean_frequency_by_element_cm-1": {"Ba": 100, "Mg": 358, "F": 278}, "debye_temperature_of_the_mean_frequency_K": 518, "widest_gap_cm-1": 0, "zero_point_energy_meV_per_atom": 50.3, "vibrational_free_energy_meV_per_atom": {"50 K": 50, "100 K": 48, "200 K": 36, "298 K": 15, "600 K": -89, "1000 K": -284}, "vibrational_entropy_J_per_K_mol_atoms": {"50 K": 1.9, "100 K": 6.7, "200 K": 16.5, "298 K": 24.4, "600 K": 40.3, "1000 K": 52.7}, "isochoric_heat_capacity_J_per_K_mol_atoms": {"50 K": 4.0, "100 K": 10.2, "200 K": 18.0, "298 K": 21.2, "600 K": 23.9, "1000 K": 24.6}, "isochoric_specific_heat_at_298_K_J_per_g_K": 0.592, "mean_on_site_force_constant_N_per_m": {"Ba": 102, "Mg": 209, "F": 103}, "rms_displacement_along_one_axis_at_298_K_Å": {"Ba": 0.092, "Mg": 0.082, "F": 0.111}, "rms_displacement_along_one_axis_at_0_K_Å": {"Ba": 0.038, "Mg": 0.05, "F": 0.064}, "rms_displacement_by_axis_at_298_K_Å": {"Ba": {"a": 0.089, "b": 0.095, "c": 0.091}, "Mg": {"a": 0.08, "b": 0.079, "c": 0.088}, "F": {"a": 0.106, "b": 0.113, "c": 0.112}}}, "structure": {"cell": {"a": 18.487, "b": 5.931, "c": 7.783, "beta": 112}, "sites": [["Ba", "4i", 0.1143, 0, 0.7203], ["Ba", "4i", 0.2172, 0, 0.3154], ["Mg", "4g", 0, 0.2465, 0], ["Mg", "4i", 0.3227, 0, 0.984], ["Mg", "4i", 0.4262, 0, 0.5456], ["F", "4e", 0.25, 0.25, 0], ["F", "4h", 0, 0.2805, 0.5], ["F", "4i", 0.0168, 0, 0.1801], ["F", "4i", 0.2634, 0, 0.7195], ["F", "4i", 0.3664, 0, 0.2566], ["F", "4i", 0.4781, 0, 0.8179], ["F", "8j", 0.1107, 0.2473, 0.0263], ["F", "8j", 0.148, 0.262, 0.4736]], "relaxed_in": "r²SCAN", "starting_structure": "a calculated one from the Materials Project"}, "ground_state": {"method": "r²SCAN", "program": "dft", "energy_above_hull_meV_per_atom": 0, "magnetic_order": "none"}, "notes_on_the_results": {"notes": ["The zone's boundary is listed only where a wave doubles the cell. The softest mode there has 65% of its kinetic energy on F and 34% on Ba. F moves furthest.", "The spectrum has no gap wider than 6 cm⁻¹."]}, "run_times": {"this_property": ["r²SCAN single point, 209 runs: from 23 s (30 atoms, 48 k-points) to 8.0 min (60 atoms, 24 k-points) on 4 vCPUs, summing to 5.7 h.", "r²SCAN single point, 18 runs: from 11 s (30 atoms, 48 k-points) to 82 s (60 atoms, 24 k-points) on 16 vCPUs, summing to 9.6 min.", "r²SCAN single point, 7 runs (60 atoms, 24 k-points): 3 to 4 s each on one H100 GPU, summing to 23 s.", "r²SCAN DFPT permittivity and Born charges with their ground state (30 atoms, 24 k-points, further k-points of its own for the field's response): 4 s on one H100 GPU.", "phonopy, phonon spectrum and thermal properties from given force constants (30 atoms): 19 s on 4 vCPUs (AMD EPYC).", "phonopy, phonon density of states from given force constants (30 atoms): 5 s on 4 vCPUs (AMD EPYC).", "phonopy, phonon dispersion from given force constants (30 atoms): 2 s on 4 vCPUs (AMD EPYC).", "Together these used 25 vCPU-hours and 27 s of an H100."]}}